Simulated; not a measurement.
{"formula": "CePr3N4", "space_group": "Cmmm", "property": "band gap", "method": {"name": "HSE06, without phonons or spin–orbit coupling", "program": "our DFT code", "known_error": "In our tests HSE06 left no gap in two magnets that are measured to have one of about 1 eV or more."}, "notes": ["The calculation keeps the crystal's symmetry, so it could miss a gap that needs orbitals or charges to order, or atoms to pair.", "The remaining notes are on the crystal's structure and ground state.", "Pr is calculated as trivalent, with its 4f electrons held in the core, so their moment and levels are left out. Its PAW file is pslibrary's, regenerated with an added f projector that was set by agreement with VASP.", "r²SCAN leaves the 4f electron of trivalent Ce at the Fermi level, which can make an insulator a metal. A partly filled 4f shell has several states in r²SCAN, and a calculation can end in one that is up to 0.1 eV per atom above the lowest."], "caution": "Some of these results are doubtful; see the notes after them.", "structure": {"cell": {"a": 7.317, "b": 10.321, "c": 3.658}, "sites": [["Ce", "2a", 0, 0, 0], ["Pr", "2b", 0.5, 0, 0], ["Pr", "4f", 0.25, 0.25, 0.5], ["N", "4h", 0.2397, 0, 0.5], ["N", "4i", 0, 0.2428, 0]], "relaxed_in": "r²SCAN", "starting_structure": "a calculated one from the Alexandria database"}, "values": {"band_gap_eV": 0.0}, "ground_state": {"method": "r²SCAN", "program": "our DFT code", "energy_above_hull_meV_per_atom": 9, "band_gap_eV": 0.0, "magnetic_order_without_the_4f_moments_of_Pr": "ferromagnetic", "kind_of_order_is_decided_in_this_method": false}, "notes_on_the_results": {"notes": ["Neither spin has a gap at the Fermi level in HSE06.", "The moments change markedly in HSE06: one on Ce is 0.08 μB, against 0.42 μB in r²SCAN.", "The remaining notes are on the crystal's structure and ground state.", "The magnetic order is undecided, since the lowest states are too close to rank with confidence. DFT often gives a metal weak moments, outside its 4f shells, that the real one lacks, so this one's may not be real. In the real crystal, ordered 4f spins can induce such weak moments, and set their order."]}, "run_times": {"this_property": ["Our DFT code, HSE06 single point with band energies (8 atoms, 128 k-points, bands at 5 k-points, spin-polarised): 4.6 min on 16 vCPUs (Intel Xeon).", "Our DFT code, PBEsol+U single point, 2 runs (8 atoms, 16 k-points, spin-polarised): 8 to 12 s each on 4 vCPUs (Intel Xeon).", "Our DFT code, PBEsol+U search for the lowest filling of the orbitals (8 atoms, 16 k-points, spin-polarised, light settings): 26 s on 4 vCPUs (Intel Xeon).", "Our DFT code, HSE06 single point with band energies, with its SCF unconverged, 2 runs (8 atoms, 128 k-points, bands at 5 k-points, spin-polarised): 2.9 to 3.6 min each on 16 vCPUs (Intel Xeon).", "Together these used 3.0 vCPU-hours."]}}